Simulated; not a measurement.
{"formula": "Hf2Ti3Zn3", "space_group": "Pmmm", "property": "plasma frequency and Fermi velocity", "method": {"name": "r²SCAN", "program": "The DFT code and BoltzTraP2 26.3.1", "known_error": "In our tests on 28 metals, its plasma frequencies missed the measured ones by 13% in the median and were mostly too high, most of all in the magnets Fe and FeSn, at 1.7 and 2.6 times the measured."}, "notes": ["BoltzTraP2 interpolated the bands from 2320 irreducible k-points. The sums over the Fermi surface are at 300 K, without spin–orbit coupling. The plasma frequency is Drude's, unscreened. All electrons are taken to have one mean free path λ, which isn't calculated. Correlations that make electrons heavier are left out.", "These are the figures of the magnetic order that is given, and can change much with that order.", "The remaining notes are on the crystal's structure and ground state.", "r²SCAN can give a metal moments that are too large, or that the real one lacks, and can choose the wrong order."], "values": {"plasma_frequency_eV": 2.57, "rms_fermi_velocity_1e5_m_per_s": 2.7, "resistivity_times_mean_free_path_1e-16_ohm_m2": 21.7, "lowest_plasma_frequency_eV": 1.78, "highest_plasma_frequency_eV": 2.95, "resistivity_times_mean_free_path_along_best_axis_1e-16_ohm_m2": 17.6, "resistivity_times_mean_free_path_along_worst_axis_1e-16_ohm_m2": 36.4}, "structure": {"cell": {"a": 4.117, "b": 4.139, "c": 8.051}, "sites": [["Hf", "2q", 0, 0, 0.2535], ["Ti", "1e", 0, 0.5, 0], ["Ti", "2t", 0.5, 0.5, 0.2607], ["Zn", "1b", 0.5, 0, 0], ["Zn", "1d", 0.5, 0, 0.5], ["Zn", "1g", 0, 0.5, 0.5]], "relaxed_in": "r²SCAN", "starting_structure": "a calculated one from the Alexandria database"}, "ground_state": {"method": "r²SCAN", "program": "dft", "energy_above_hull_meV_per_atom": 56, "magnetic_order": "antiferromagnetic"}, "notes_on_the_results": {"notes": ["The plasma frequency is 2.95 eV along a, 2.82 along b and 1.78 along c, with a root mean square of 2.57. On their own k-mesh, these sums have 0.59 states per eV and atom at the Fermi level.", "The resistivity times λ is 17.6 × 10⁻¹⁶ Ω m² along a, 18.5 along b and 36.4 along c, with a harmonic mean of 21.7."]}, "run_times": {"this_property": ["r²SCAN single point with band energies, 13 runs (16 atoms, 350 k-points, spin-polarised): from 49 s (bands at 61 k-points) to 2.0 min (bands at 320 k-points) on 16 vCPUs (AMD EPYC), summing to 19 min.", "BoltzTraP2, band interpolation and Boltzmann transport, 5 runs (16 atoms, 20 bands): from 6 s (61 irreducible k-points) to 49 s (2,320 irreducible k-points) on 4 vCPUs (AMD EPYC), summing to 84 s.", "Together these used 5.2 vCPU-hours."]}}